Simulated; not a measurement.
{"material": "amorphous C₆₃Si₁₈N₁₄H₅ at 2.781 g/cm³", "family": "covalent amorphous films", "design": {"base": "C", "second": "H", "second_percent": 5, "third": "Si", "third_percent": 18, "fourth": "N", "fourth_percent": 14, "packing": 91}, "nominal_atomic_percent": {"C": 63.0, "H": 5.0, "N": 14.0, "Si": 18.0}, "method": "One cell of this glass, which learned potentials quenched from the melt and DFT then relaxed. One cell's values scatter about the glass's. Springs hindered gas molecules from forming while it was hot, and where there is Si they also hinder any O from bonding to C or H. The density is an input. So fast a quench leaves far more dangling bonds than a real film has, and the composition may really crystallise or unmix. VASP then calculated the cells in r²SCAN+rVV10 at one k-point, without spin. A cell counts as relaxed if no force is over 0.15 eV/Å. A learned potential proposes how the ions follow a strain or a field, and directions in which it slides are pinned. That can leave one cell's modulus a fifth too high. The moduli are Voigt's averages, an upper bound. Neighbours are counted within 0.4 Å of the sum of their covalent radii but not across four-membered rings, and their means are over the atoms other than hydrogen. The mean bond length averages each kind of bond's median, and leaves out bonds to hydrogen. The formation energy is from the elements' crystals and molecules, whose runs had their own cutoff and k-meshes, with no correction. The electrons' responses are plain r²SCAN's. The spectrum is of independent electrons on a finer mesh, with the empty bands raised by HSE06's shift. The index is at 633 nm, from ε∞ in a finite field, with that spectrum's dispersion. A defect's absorption can pull a cell's index below √ε∞.", "check_against_measurements": {"summary": "Against measurements on deposited films, at their measured densities, this method's mean error, and its root-mean-square error in a change, were: Young's modulus 15% high and 31% (9 cases, and 4 with no value); index 31% high and 76% (10 cases, and 7 with no value); dielectric constant κ 4% low and 23% (13 cases, and 1 with no value). Over amorphous materials of all sorts, they were 1% high and 2% for 50 bond lengths, and 1% high and 13% for 53 coordination numbers. The index did no better than predicting no change. No formation energy or thermal conductivity was compared.", "properties": {"Young's modulus": {"bar": "missed, with an error in a change of 31%, against a bar of 22% and 143% for predicting no change", "least_change_taken_as_resolved": "37%"}, "dielectric constant κ": {"bar": "missed, with an error in a change of 23%, against a bar of 15% and 40% for predicting no change", "least_change_taken_as_resolved": "27%"}, "mean bond length": {"bar": "missed, with an error in a change of 2.7% among films, against a bar of 2% and 22% for predicting no change", "least_change_taken_as_resolved": "4%"}, "mean coordination number": {"bar": "missed, with an error in a change of 13% (15% among films), against a bar of 10% and 69% for predicting no change", "least_change_taken_as_resolved": "17%"}}, "failed": {"refractive index": "an error in a change of 76%, against a bar of 3.5% and 18% for predicting no change"}}, "caution": "Some of these results are doubtful; see the notes after them.", "atoms_in_the_cell": {"C": 66, "H": 5, "N": 15, "Si": 19}, "density_g_per_cm3": 2.781, "youngs_modulus_gpa": 317.641, "mean_coordination": 3.45, "mean_bond_length_angstrom": 1.618, "formation_energy_ev_per_atom": 0.14, "pressure_gpa": 4.248, "bulk_modulus_gpa": 205.612, "shear_modulus_gpa": 127.821, "hse06_gap_between_levels_at_gamma_ev": 0.728, "failures": ["It gave no response to a field. Its ε∞ was very uneven or far too large, as a level in the gap can make it, and is left out."], "structure_from_the_learned_potential": {"cubic_cell_side_angstrom": 9.727, "positions_angstrom": {"C": [[0.503, 3.252, 8.787], [7.622, 0.157, 7.41], [0.96, 3.942, 2.571], [1.379, 3.035, 3.755], [6.952, 1.327, 2.303], [7.158, 1.54, 7.042], [0.585, 1.773, 6.461], [2.286, 9.313, 1.111], [9.02, 2.28, 1.164], [0.126, 4.565, 9.169], [8.048, 5.447, 3.881], [7.378, 6.921, 7.041], [2.278, 3.452, 7.071], [2.029, 4.614, 6.391], [1.645, 8.226, 8.677], [0.724, 1.023, 7.758], [0.836, 7.203, 6.735], [6.37, 2.61, 2.607], [3.665, 3.122, 7.367], [0.442, 5.97, 8.994], [8.01, 7.699, 2.801], [2.024, 0.677, 2.003], [1.158, 9.309, 7.727], [0.09, 8.045, 0.826], [9.169, 2.502, 5.854], [8.0, 2.571, 6.75], [1.356, 8.543, 0.396], [9.4, 1.136, 8.79], [7.657, 0.305, 0.387], [0.965, 0.689, 2.862], [7.002, 4.588, 7.785], [5.808, 2.932, 1.322], [6.11, 3.921, 8.817], [3.711, 8.84, 1.212], [0.311, 8.575, 4.306], [9.012, 2.026, 4.366], [1.22, 2.593, 7.628], [0.499, 6.443, 5.627], [0.881, 8.642, 6.574], [0.714, 4.356, 4.11], [9.259, 8.369, 2.096], [6.809, 4.882, 3.495], [0.243, 9.147, 3.019], [8.16, 6.249, 0.566], [8.494, 3.193, 3.55], [1.085, 6.911, 8.107], [0.778, 4.962, 5.654], [6.178, 0.095, 2.374], [8.232, 0.356, 8.839], [6.578, 9.149, 0.922], [5.804, 1.751, 6.629], [8.596, 6.713, 3.733], [7.059, 3.495, 3.356], [9.219, 3.449, 2.124], [8.949, 4.345, 4.325], [9.63, 2.222, 9.618], [1.274, 1.014, 5.285], [9.368, 6.792, 0.217], [8.038, 1.267, 1.377], [7.893, 3.957, 6.88], [9.67, 7.172, 4.522], [9.126, 4.101, 5.832], [6.637, 3.62, 0.352], [0.725, 1.682, 3.984], [6.815, 6.008, 7.857], [0.794, 9.31, 5.362]], "H": [[8.072, 6.606, 6.278], [7.91, 9.645, 4.685], [5.656, 1.003, 5.834], [8.375, 1.173, 4.314], [8.503, 9.662, 6.792]], "N": [[3.529, 0.229, 6.851], [3.958, 2.188, 4.835], [5.386, 6.605, 0.833], [4.532, 6.885, 3.386], [2.534, 6.259, 1.331], [3.639, 9.335, 4.116], [3.276, 1.559, 2.225], [4.009, 5.75, 8.152], [4.778, 4.877, 5.423], [5.965, 8.435, 5.22], [5.117, 8.276, 8.208], [3.79, 4.289, 2.915], [4.478, 1.121, 9.329], [3.266, 3.663, 0.344], [3.526, 7.338, 6.096]], "Si": [[4.998, 9.268, 9.721], [4.308, 0.108, 2.638], [3.575, 5.657, 6.453], [3.116, 0.747, 5.28], [3.38, 8.374, 7.498], [4.224, 4.16, 8.732], [2.543, 4.671, 1.652], [6.504, 8.466, 6.905], [5.359, 6.548, 8.831], [4.995, 5.257, 3.726], [8.358, 4.45, 0.663], [6.939, 7.298, 1.31], [4.376, 7.923, 4.726], [7.011, 8.882, 3.872], [4.163, 2.307, 0.829], [4.311, 1.484, 7.702], [3.167, 2.885, 3.554], [3.904, 7.047, 1.709], [4.821, 3.215, 5.932]]}}, "structure_relaxed_by_dft": {"cubic_cell_side_angstrom": 9.727, "positions_angstrom": {"C": [[0.493, 3.263, 8.787], [7.627, 0.17, 7.402], [0.957, 3.937, 2.56], [1.368, 3.041, 3.747], [6.919, 1.342, 2.248], [7.166, 1.554, 7.02], [0.591, 1.788, 6.451], [2.295, 9.315, 1.107], [9.068, 2.251, 1.203], [0.118, 4.567, 9.149], [8.046, 5.452, 3.87], [7.414, 6.945, 7.091], [2.286, 3.452, 7.091], [2.019, 4.61, 6.409], [1.676, 8.223, 8.674], [0.749, 1.05, 7.754], [0.838, 7.206, 6.713], [6.357, 2.599, 2.656], [3.671, 3.122, 7.367], [0.448, 5.989, 8.979], [8.005, 7.698, 2.793], [2.01, 0.657, 2.015], [1.134, 9.313, 7.74], [0.088, 8.059, 0.803], [9.18, 2.519, 5.851], [8.001, 2.579, 6.738], [1.369, 8.549, 0.383], [9.411, 1.15, 8.783], [7.668, 0.309, 0.373], [0.942, 0.701, 2.854], [7.049, 4.596, 7.82], [5.8, 2.902, 1.352], [6.135, 3.93, 8.863], [3.707, 8.824, 1.208], [0.25, 8.602, 4.317], [9.006, 2.032, 4.37], [1.237, 2.576, 7.637], [0.523, 6.456, 5.609], [0.84, 8.654, 6.582], [0.726, 4.355, 4.113], [9.232, 8.398, 2.078], [6.815, 4.883, 3.466], [0.181, 9.179, 3.014], [8.18, 6.24, 0.561], [8.504, 3.2, 3.548], [1.102, 6.908, 8.102], [0.782, 4.97, 5.652], [6.166, 0.087, 2.33], [8.243, 0.359, 8.822], [6.586, 9.145, 0.909], [5.8, 1.753, 6.638], [8.587, 6.719, 3.734], [7.071, 3.489, 3.354], [9.23, 3.449, 2.131], [8.959, 4.351, 4.323], [9.675, 2.203, 9.65], [1.268, 1.026, 5.272], [9.393, 6.807, 0.227], [8.047, 1.268, 1.368], [7.889, 3.968, 6.875], [9.655, 7.185, 4.513], [9.129, 4.116, 5.833], [6.633, 3.617, 0.395], [0.719, 1.692, 3.98], [6.844, 6.015, 7.878], [0.742, 9.334, 5.364]], "H": [[8.167, 6.664, 6.365], [7.853, 9.689, 4.686], [5.695, 1.02, 5.82], [8.365, 1.175, 4.303], [8.485, 9.629, 6.756]], "N": [[3.518, 0.207, 6.848], [3.961, 2.173, 4.83], [5.388, 6.604, 0.831], [4.529, 6.876, 3.387], [2.54, 6.252, 1.292], [3.636, 9.316, 4.119], [3.266, 1.543, 2.241], [4.012, 5.732, 8.161], [4.788, 4.864, 5.423], [5.958, 8.413, 5.225], [5.109, 8.267, 8.211], [3.769, 4.297, 2.927], [4.449, 1.104, 9.325], [3.252, 3.64, 0.346], [3.534, 7.319, 6.109]], "Si": [[4.997, 9.259, 9.724], [4.297, 0.085, 2.634], [3.576, 5.637, 6.462], [3.112, 0.734, 5.278], [3.378, 8.354, 7.504], [4.232, 4.143, 8.744], [2.539, 4.665, 1.642], [6.512, 8.47, 6.908], [5.359, 6.542, 8.829], [4.992, 5.245, 3.721], [8.374, 4.449, 0.698], [6.944, 7.292, 1.29], [4.372, 7.906, 4.734], [6.987, 8.881, 3.867], [4.157, 2.283, 0.836], [4.301, 1.467, 7.697], [3.155, 2.885, 3.561], [3.9, 7.047, 1.706], [4.826, 3.204, 5.931]]}}, "notes_on_the_results": {"known_limit": "A later test found that the cells of amorphous C₆₃Si₁₈N₁₄H₅ at 2.781 g/cm³ (a packing of 91) have partly unmixed. On average, C is 84% of the atoms in a cell's richer half and 37% in the other, where a random mix would give about 71% and 55%. The means over the cells may therefore depend on their size, and needn't be a uniform film's. "}, "run_times": ["melt and quenches on learned NEPs in LAMMPS, and an anneal on PET-MAD-S 1.6, 6 runs (105 to 106 atoms): 5,050 to 8,538 s each on 4 vCPUs (AMD EPYC).", "r²SCAN+rVV10 relaxation in VASP, 5 runs (105 to 106 atoms): 296 to 1,650 s each on 16 vCPUs (AMD EPYC, Intel Xeon).", "r²SCAN response to a field in VASP, 4 runs (105 to 106 atoms): 684 to 1,622 s each on 16 vCPUs (AMD EPYC, Intel Xeon).", "r²SCAN+rVV10 force constants in VASP, 3 runs (105 to 106 atoms): 450 to 606 s each on 16 vCPUs (AMD EPYC, Intel Xeon).", "r²SCAN+rVV10 elastic constants in VASP, 5 runs (105 to 106 atoms): 551 to 756 s each on 16 vCPUs (AMD EPYC, Intel Xeon).", "HSE06 levels in VASP, 4 runs (105 to 106 atoms): 67 to 118 s each on 16 vCPUs (AMD EPYC, Intel Xeon).", "r²SCAN optical spectrum in VASP, 4 runs (105 to 106 atoms): 257 to 342 s each on 16 vCPUs (AMD EPYC).", "r²SCAN+rVV10 force constants in VASP, with no result: 622 s on 16 vCPUs (AMD EPYC)."]}